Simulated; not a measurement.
{"formula": "Cu2Se", "space_group": "C2/m", "property": "optical response and colour of a metal", "method": {"name": "r²SCAN+rVV10", "program": "dft", "known_error": "In our tests on 21 metals, its reflectance near 633 nm missed the measured one by 4 percentage points in the median, but by 19 to 28 in copper, TiN and AuAl₂, and in an earlier test by 38 in VN."}, "notes": ["The spectrum is that of independent particles, without local fields or spin–orbit coupling. The free electrons' damping isn't calculated, but taken as 0.1 eV. The transitions between bands are smeared by 0.1 eV, and their lifetimes, which would smooth peaks and dips, are left out.", "A reflectance is a flat surface's at normal incidence, and the colour is that of its mirror reflection in daylight. They and ε are means over polarisations. The film is free-standing and has that mean ε, and the sunlight is AM1.5G. The sphere is far smaller than the wavelength, and a value for a range is a mean over photon energy.", "r²SCAN+rVV10 puts the filled d bands of Cu too high, so any transitions from them begin too low, in a true metal by some tenths of an eV. Local fields would change ε most for light polarised perpendicular to its layers.", "The lowest plasmon is taken as the first energy at which ε₁ rises through zero with an ε₂ under 2, or under 5 if that zero is sharp. The strongest peak of energy loss can lie far higher. Over 8 eV ε₁ often grazes zero, so the plasmon can be many eV wide, and another zero could have counted. Its energy hasn't been tested against measurement."], "structure": {"cell": {"a": 7.567, "b": 3.801, "c": 7.023, "beta": 104.84}, "sites": [["Cu", "4i", 0.0848, 0, 0.1933], ["Cu", "4i", 0.3619, 0, 0.0635], ["Se", "4i", 0.1981, 0, 0.709]], "relaxed_in": "r²SCAN+rVV10", "starting_structure": "a calculated one from the Alexandria database"}, "values": {"unscreened_plasma_energy_of_free_electrons_eV": 2.27, "least_unscreened_plasma_energy_over_polarisations_eV": 1.53, "polarisation_of_plasmon_and_onset": "in the direction in which the crystal conducts best", "lowest_plasmon_eV": 16.76, "interband_onset_eV": null, "reflectance_percent": {"450 nm": 35, "550 nm": 39, "633 nm": 44, "650 nm": 44}, "permittivity_at_633_nm": {"ε1": 6.8, "ε2": 15}, "interband_ε2": {"0.5 eV": 2.6, "0.75 eV": 3.2, "1 eV": 4.9, "1.25 eV": 7.0, "1.5 eV": 12, "2 eV": 15, "3 eV": 8.2, "5 eV": 7.9}, "colour_CIELAB": {"L*": 69, "a*": 2, "b*": 7, "C*": 7}, "sunlight_absorbed_by_an_opaque_piece_percent": 61, "daylight_through_a_10_nm_film_percent": 36, "width_of_hyperbolic_range_eV": 0.1, "absorption_of_a_small_sphere_in_water_um2_per_um3": {"400 to 700 nm": 15, "700 to 1350 nm": 3.2}, "mean_interband_ε2_from_800_to_2500_nm": 5.7}, "ground_state": {"method": "r²SCAN+rVV10", "program": "dft", "energy_above_hull_meV_per_atom": 52, "magnetic_order": "none"}, "notes_on_the_results": {"notes": ["The free electrons' plasma energy is 2.27 eV (2.6 at 40° from a, 2.5 along b and 1.5 at 26° from c). The plasmon is given for light polarised in the direction in which the crystal conducts best. That polarisation's ε₁ first rises through zero at 0.59 eV, but with an ε₂ of 6.2 that is too damped to count as a plasmon. The lowest zero that is sharp, or has little loss, is the plasmon at 16.76 eV.", "Up to 8 eV, the mean ε₂ of the transitions between bands has a local peak of 16 at 1.8 eV. For light polarised in the direction in which the crystal conducts best, the ε₂ of the transitions between bands is already over 1 at 0.3 eV, the lowest energy that is looked at, so no onset is given. A clear window, in which it stays under 1 just above the plasmon, is looked for only where the plasmon lies under 5 eV.", "At 633 nm, depending on the polarisation, the reflectance runs from 39 to 47%, a contrast of 8 points.", "The absorption of a small sphere of it in water has no strong, clear peak between 0.5 and 5 eV, but rises to 40 μm² per μm³ by 5 eV. The sphere's plasmon needs ε₁ near −3.5 and a small ε₂.", "From 0.45 eV to 0.55 eV the crystal is hyperbolic: ε₁ is negative for one polarisation and positive for another, and in both larger in size than ε₂. The loss matters least at 0.49 eV, where ε is −13 + 8.1i along b and 7.3 + 4.7i at 34° from c. Its lower end is set by the positive ε₁, and just beyond it ε is 5.2 + 5.3i at 33° from c. Its upper end is set by the negative ε₁, and just beyond it ε is −6.3 + 6.4i along b."]}, "run_times": {"this_property": ["r²SCAN+rVV10 single point with independent-particle optics (6 atoms, 576 k-points, 288-point k-mesh for the optics, 85 bands, k·p interpolation between the k-points): 84 s on 4 vCPUs (AMD EPYC)."]}}